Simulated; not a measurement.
{"formula": "Pd14AgSe", "space_group": "Amm2", "property": "electric field gradients and quadrupole couplings", "method": {"name": "r²SCAN", "program": "dft", "known_error": "In our tests on 74 crystals, none a known magnet or with a U, 83 quadrupole couplings lay typically 10% from the measured ones, but small ones can be far off, and in four salts with nearly degenerate d orbitals Fe's Mössbauer splittings were mostly 1.6 to 3 times too large."}, "notes": ["The gradients are for atoms at rest. Vzz is the tensor's principal value of largest size. A site's number counts its element's sites in the structure's order.", "The gradients are those of the magnetic state, whose order, uneven filling of the orbitals or slight distortion can give a site a gradient or an asymmetry that the structure's symmetry forbids. Where it makes a site's atoms differ, the largest is given."], "caution": "Some of these results are doubtful; see the notes after them.", "values": {"sites": {"Pd1": {"Vzz_1e21_V_per_m2": null}, "Pd2": {"Vzz_1e21_V_per_m2": null}, "Pd3": {"Vzz_1e21_V_per_m2": null}, "Pd4": {"Vzz_1e21_V_per_m2": null}, "Pd5": {"Vzz_1e21_V_per_m2": null}, "Pd6": {"Vzz_1e21_V_per_m2": null}, "Pd7": {"Vzz_1e21_V_per_m2": null}, "Ag": {"Vzz_1e21_V_per_m2": 6.12, "asymmetry": 0.04, "Vzz_axis": "along b (towards a neighbouring Se)"}, "Se": {"Vzz_1e21_V_per_m2": -3.42, "asymmetry": 0.63}}}, "structure": {"cell": {"a": 9.116, "b": 5.633, "c": 9.555}, "sites": [["Pd", "2a", 0, 0, 0], ["Pd", "2a", 0, 0, 0.4961], ["Pd", "4c", 0.2441, 0, 0.6694], ["Pd", "4c", 0.2471, 0, 0.1748], ["Pd", "4d", 0, 0.2489, 0.749], ["Pd", "4e", 0.5, 0.2431, 0.61], ["Pd", "8f", 0.2516, 0.2457, 0.9225], ["Ag", "2b", 0.5, 0, 0.3522], ["Se", "2b", 0.5, 0, 0.899]], "relaxed_in": "r²SCAN", "starting_structure": "a calculated one from the Alexandria database"}, "ground_state": {"method": "r²SCAN", "program": "dft", "energy_above_hull_meV_per_atom": 64, "magnetic_order": "ferromagnetic", "kind_of_order_is_decided_in_this_method": false}, "notes_on_the_results": {"notes": ["In 10²¹ V/m², Vzz comes out as −0.79 (asymmetry 0.12) at Pd1, −0.89 (asymmetry 0.17) at Pd2, +0.72 (asymmetry 0.52) at Pd3, −1.61 (asymmetry 0.34) at Pd4, +0.5 (asymmetry 0.15) at Pd5, +8.21 (asymmetry 0.31) at Pd6 and +3.66 (asymmetry 0.34) at Pd7. That isn't given as a value, since it's what is left of large parts that cancel, on which our codes have disagreed.", "By Löwdin's projections, Ag's d orbitals hold 9.85 electrons, and dxy + dx²−y² − (dxz + dyz)/2 − dz² is +0.01, with z along the axis of Vzz. These counts move charge from anions to cations, so they compare only between sites with like neighbours, and to about 0.03 electron. A positive imbalance makes Vzz more positive, but uneven p orbitals, which aren't counted, often outweigh it.", "At Se, a coarser mesh of k-points may change the gradient by up to a quarter, or by 0.04 × 10²¹ V/m² where it is small.", "The remaining notes are on the crystal's structure and ground state.", "The magnetic order is undecided, since the lowest states are too close to rank with confidence. DFT often gives a metal weak moments that the real one lacks, so this one's may not be real."]}, "run_times": {"this_property": ["r²SCAN single point with electric field gradients, 2 runs (16 atoms, spin-polarised): 2.6 min (360 k-points) and 4.8 min (864 k-points) on 16 vCPUs (Intel Xeon).", "r²SCAN single point (16 atoms, 960 k-points, spin-polarised): 5.2 min on 16 vCPUs (Intel Xeon).", "Together these used 3.4 vCPU-hours."]}}